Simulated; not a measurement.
{"material": "amorphous SiO₂/largely crystalline HfO₂ with an oxide layer of Dy, at 10.9×10¹⁴ cations/cm²", "family": "thinner and thicker dipole layers between amorphous silica and largely crystalline hafnia", "design": {"dopant": "Dy", "codopant": null, "share": 50, "cations": 12}, "added_cations_1e14_per_cm2": {"Dy": 10.88}, "method": "Learned potentials made this structure. NEP89 quenched the two films, and PET-MAD relaxed them, and then, with every mass set to 25 u, melted the middle of the stack at 5000 K, held it at 3200 K for 4.5 ps, cooled it to 1400 K in 9 ps and then to 100 K, and relaxed it. r²SCAN in our DFT code at 500 eV (PAW, Γ point, dipole correction) then relaxed it for up to 12 steps, towards 0.12 eV/Å. Atoms tagged 0 stayed where the potentials put them, and those tagged 2 moved as one body. The undoped stacks' and crystalline oxides' values were calculated beforehand in our DFT code, with the same PAW files. A threshold shift is the vacuum step of a blank, which is the same stack with a layer of HfO₂, less this stack's. The learned potential is poor for open 4f shells, so it melted Y in place of Dy, and only the DFT relaxation tells the two apart. There Dy is trivalent, with its 4f electrons held in the core, so their levels are left out of the gap. The blank's layer has as many cations as this one. What HSE06 adds to the blank is taken from a blank with eight. No cell was tested for whether bonds still join the silica to the hafnia.", "check_against_measurements": "At this dose the method failed its check. With La, Al and Y, mean shifts from the blank were 0.37 V off, where predicting no shift gives 0.29, though the three came out in the measured order. From the stack with no layer, which wasn't the check's zero, they were 0.20 V off. The measured values were interpolated or scaled from other doses, and the other elements and quantities are unchecked at this one. Measured with Dy alone, in other stacks: about −0.25 V from a 1 nm cap, of which an unknown share reached the interface (Van Elshocht et al., Journal of Vacuum Science and Technology B 27, 209, 2009).", "limits": "There is no silicon channel, gate metal or fixed charge, and the layer was put at the interface by hand. The potentials have no explicit long-range electrostatics. PET-MAD's energies favour large dipoles more than r²SCAN's do, so it probably exaggerates differences between layers. The slab's free faces can set its gap. The melt's height is fixed by an assumed volume for each oxide, which the added thickness mostly repeats.", "note": "This is one small glass. Its step scatters from glass to glass by 0.6 to 1.2 V, depending on the layer, so only the mean of many is a prediction. A state's shares are as our DFT code divides it among the atoms, and another division would give other shares.", "caution": "Some of these results are doubtful; see the notes after them.", "zero_of_the_shifts": "The blank only adds HfO₂ to HfO₂, which should shift nothing, yet its vacuum step lies 0.41 ± 0.05 V from that of the stack with no layer, for an unknown cause. So the zero of these shifts is unsure by about that much, and those from the blank were mostly more negative than the measured ones.", "threshold_shift_of_all_cells_V": {"mean": -0.648, "standard_error": 0.07, "cells": 127, "mean_from_the_stack_with_no_layer": -0.243}, "r2SCAN": {"vacuum_step_hafnia_less_silica_eV": -1.315, "slab_gap_eV": 3.728, "highest_filled_state_shares": {"O": 0.95, "Si": 0.01, "Hf": 0.01, "Dy": 0.04}, "lowest_empty_state_shares": {"O": 0.41, "Si": 0.0, "Hf": 0.59, "Dy": 0.0}, "threshold_shift_V": -0.936, "largest_force_left_eV_per_angstrom": 0.053, "dopants": {"Dy": {"effective_coordination_number": 5.49, "oxygen_bond_angstrom": 2.271, "share_of_its_oxygens_on_Si": 0.52, "share_of_its_oxygens_on_Hf": 0.45}}, "Si_O_Si_bridges": 39, "oxygens_on_one_Si": 18, "O_O_bonds": 0}, "structure_from_the_learned_potentials": {"cell_angstrom": [10.5, 10.5, 30.0], "elements": "O O O O O Si Si Si Si O Si Si O O O O O O O O Si Si O O Si Si O O O O Si O O Si Si O O Si O O Si Si Si Si O Si O O O O O O Si Si O O O Si O O O O O Si O O O O O Si O O Hf O Hf Hf Hf Hf O O O O O O O O O O O Hf O O O O O O O O O O O O O O Hf Hf Hf O O O O O Hf Hf Hf O O O O O Hf Hf Hf Hf Hf Hf O Hf O Hf Hf O O O O O Hf Hf O O Hf O O O O O O O O O O O O Dy Dy Dy Dy O Dy O O Dy Dy O O Dy O O Dy O Dy Dy Dy O", "tags": "011010011110010011100101011000111100001111111011100001110000000000111001221111211121211221222121121212211212212121211212122122221122111121222112111111111111111111111111111111", "positions_angstrom": [[1.5, 6.109, 8.356], [2.182, 1.364, 12.131], [0.095, 4.836, 16.972], [9.453, 1.032, 5.029], [2.182, 0.152, 16.393], [4.208, 8.184, 6.034], [9.647, 2.476, 5.824], [0.83, 9.748, 16.212], [10.487, 4.524, 15.346], [3.351, 10.132, 13.471], [7.813, 5.183, 9.164], [3.072, 6.487, 8.222], [7.533, 4.379, 7.725], [2.023, 7.114, 11.965], [8.498, 3.562, 5.41], [2.8, 2.696, 7.348], [2.117, 1.568, 9.56], [3.342, 3.44, 10.99], [8.689, 6.972, 16.966], [9.347, 2.106, 7.387], [7.524, 4.675, 6.139], [2.074, 2.466, 10.912], [7.769, 8.031, 7.467], [5.61, 3.557, 12.095], [6.704, 9.218, 7.497], [0.044, 6.699, 8.717], [7.282, 0.648, 14.748], [3.265, 4.152, 5.264], [8.193, 6.123, 5.754], [9.105, 8.671, 5.227], [4.06, 3.988, 12.345], [4.239, 0.05, 10.931], [9.109, 0.681, 9.556], [8.043, 10.496, 10.695], [9.963, 10.041, 5.54], [0.976, 9.902, 5.021], [5.645, 8.907, 6.312], [2.952, 1.328, 8.212], [6.626, 0.733, 10.302], [3.391, 3.494, 13.715], [0.862, 8.21, 11.432], [3.548, 6.87, 11.358], [2.966, 10.381, 11.944], [7.075, 4.206, 12.01], [10.339, 8.43, 12.614], [2.338, 2.895, 5.791], [8.725, 0.663, 11.998], [3.55, 6.595, 9.768], [9.42, 5.584, 9.128], [3.351, 7.867, 7.387], [0.69, 3.065, 5.659], [9.98, 10.101, 7.162], [4.397, 5.188, 5.902], [5.263, 0.048, 9.688], [5.84, 9.211, 8.921], [7.176, 5.671, 12.609], [5.934, 4.643, 5.699], [2.359, 10.478, 5.636], [3.961, 5.355, 7.47], [3.424, 9.337, 5.214], [2.252, 0.192, 7.268], [2.692, 1.472, 5.041], [4.458, 0.77, 8.476], [8.807, 7.499, 6.36], [10.143, 7.243, 7.224], [4.354, 6.725, 5.287], [0.26, 7.724, 9.97], [0.72, 3.262, 11.069], [7.718, 4.027, 10.411], [9.003, 0.622, 7.944], [7.481, 0.161, 7.514], [1.846, 9.496, 11.167], [4.009, 4.969, 24.55], [5.159, 3.218, 24.975], [8.659, 8.586, 20.806], [8.06, 5.1, 20.854], [4.126, 7.603, 17.221], [0.278, 0.086, 19.372], [10.408, 3.228, 24.979], [1.512, 10.336, 21.218], [3.742, 6.885, 20.914], [7.246, 1.786, 19.231], [2.716, 3.226, 24.926], [8.024, 8.946, 10.79], [5.479, 4.97, 23.161], [1.939, 3.082, 21.203], [6.82, 6.884, 21.358], [5.478, 8.471, 23.159], [10.405, 10.227, 24.974], [5.206, 8.177, 20.943], [7.963, 10.225, 24.925], [8.005, 8.475, 22.967], [5.48, 1.473, 23.156], [1.483, 5.235, 19.186], [2.714, 10.223, 24.922], [4.247, 4.248, 20.138], [5.983, 6.751, 16.808], [2.758, 1.478, 22.967], [3.888, 9.689, 20.709], [2.756, 8.477, 22.962], [0.06, 2.894, 15.055], [5.156, 10.222, 24.972], [5.153, 6.72, 24.974], [1.069, 8.13, 16.05], [7.317, 6.967, 18.323], [1.344, 10.228, 23.449], [5.746, 3.318, 19.345], [8.007, 4.974, 22.97], [10.404, 6.724, 24.975], [6.658, 9.786, 21.24], [7.962, 6.728, 24.925], [5.482, 8.031, 18.974], [6.597, 3.222, 23.45], [8.54, 1.962, 20.731], [1.347, 3.228, 23.451], [2.491, 7.998, 18.62], [10.442, 9.868, 17.566], [8.008, 1.477, 22.968], [6.975, 5.005, 19.106], [7.966, 3.225, 24.926], [3.638, 1.343, 17.431], [4.006, 8.471, 24.548], [9.257, 8.475, 24.553], [2.603, 5.062, 20.806], [6.593, 6.722, 23.45], [9.26, 4.974, 24.554], [2.712, 6.727, 24.918], [4.012, 1.471, 24.55], [4.586, 8.01, 11.73], [2.986, 1.275, 20.829], [6.595, 10.223, 23.449], [0.228, 8.477, 23.163], [6.86, 3.309, 21.289], [9.44, 3.738, 20.809], [2.044, 1.187, 19.005], [8.945, 6.637, 19.874], [9.26, 1.477, 24.554], [2.163, 8.322, 20.595], [0.23, 1.48, 23.163], [2.758, 4.972, 22.965], [1.342, 6.726, 23.446], [9.922, 1.854, 19.16], [0.15, 10.401, 14.889], [0.228, 4.976, 23.161], [4.576, 1.499, 19.602], [6.848, 6.309, 9.679], [4.155, 1.579, 15.431], [4.024, 8.377, 15.452], [7.245, 8.204, 13.803], [8.12, 3.198, 12.726], [4.003, 5.614, 12.306], [9.275, 0.032, 20.857], [3.302, 6.021, 16.343], [7.35, 6.279, 15.011], [7.906, 2.792, 14.866], [0.899, 3.357, 18.337], [5.177, 10.217, 14.936], [6.311, 4.236, 15.102], [0.32, 6.916, 17.973], [8.937, 4.835, 14.963], [5.046, 2.957, 17.536], [1.995, 1.673, 14.642], [9.311, 2.563, 11.027], [1.055, 5.429, 14.567], [7.883, 8.872, 19.024], [2.29, 7.12, 14.539], [1.323, 6.682, 21.426], [2.394, 2.886, 16.783], [6.203, 10.389, 19.034], [0.135, 8.546, 19.933], [8.829, 9.718, 13.739], [4.248, 4.032, 15.784], [6.676, 7.502, 11.566], [4.959, 10.248, 17.265]]}, "structure_after_r2SCAN": {"cell_angstrom": [10.5, 10.5, 30.0], "elements": "O O O O O Si Si Si Si O Si Si O O O O O O O O Si Si O O Si Si O O O O Si O O Si Si O O Si O O Si Si Si Si O Si O O O O O O Si Si O O O Si O O O O O Si O O O O O Si O O Hf O Hf Hf Hf Hf O O O O O O O O O O O Hf O O O O O O O O O O O O O O Hf Hf Hf O O O O O Hf Hf Hf O O O O O Hf Hf Hf Hf Hf Hf O Hf O Hf Hf O O O O O Hf Hf O O Hf O O O O O O O O O O O O Dy Dy Dy Dy O Dy O O Dy Dy O O Dy O O Dy O Dy Dy Dy O", "tags": "011010011110010011100101011000111100001111111011100001110000000000111001221111211121211221222121121212211212212121211212122122221122111121222112111111111111111111111111111111", "positions_angstrom": [[1.5, 6.109, 8.356], [2.249, 1.199, 12.096], [0.416, 4.407, 16.825], [9.453, 1.032, 5.029], [2.589, -0.309, 16.17], [4.208, 8.184, 6.034], [9.647, 2.476, 5.824], [1.276, 9.251, 15.914], [10.804, 4.101, 15.199], [3.478, 9.954, 13.396], [7.88, 5.115, 9.158], [3.072, 6.487, 8.222], [7.533, 4.379, 7.725], [2.064, 6.925, 11.87], [8.498, 3.562, 5.41], [2.8, 2.696, 7.348], [2.068, 1.501, 9.541], [3.505, 3.217, 10.897], [9.141, 6.613, 16.605], [9.347, 2.106, 7.387], [7.524, 4.675, 6.139], [2.158, 2.35, 10.925], [7.769, 8.031, 7.467], [5.78, 3.508, 11.903], [6.704, 9.218, 7.497], [0.045, 6.68, 8.691], [7.554, 0.391, 14.626], [3.265, 4.152, 5.264], [8.193, 6.123, 5.754], [9.105, 8.671, 5.227], [4.23, 3.795, 12.228], [4.249, -0.116, 10.868], [9.122, 0.638, 9.543], [8.072, 10.438, 10.695], [9.963, 10.041, 5.54], [0.976, 9.902, 5.021], [5.645, 8.907, 6.312], [2.952, 1.328, 8.212], [6.643, 0.68, 10.331], [3.693, 3.196, 13.601], [0.891, 8.03, 11.401], [3.604, 6.723, 11.315], [3.012, 10.208, 11.903], [7.266, 4.077, 11.921], [10.298, 8.126, 12.519], [2.338, 2.895, 5.791], [8.862, 0.537, 11.968], [3.631, 6.533, 9.731], [9.469, 5.531, 9.082], [3.351, 7.867, 7.387], [0.69, 3.065, 5.659], [9.98, 10.101, 7.162], [4.397, 5.188, 5.902], [5.288, 0.019, 9.661], [5.838, 9.184, 8.9], [7.422, 5.549, 12.494], [5.934, 4.643, 5.699], [2.359, 10.478, 5.636], [3.961, 5.355, 7.47], [3.424, 9.337, 5.214], [2.252, 0.192, 7.268], [2.692, 1.472, 5.041], [4.458, 0.77, 8.476], [8.807, 7.499, 6.36], [10.143, 7.243, 7.224], [4.354, 6.725, 5.287], [0.265, 7.7, 9.922], [0.872, 3.232, 11.162], [7.898, 3.912, 10.339], [9.003, 0.622, 7.944], [7.481, 0.161, 7.514], [1.851, 9.339, 11.191], [4.702, 4.429, 24.19], [5.852, 2.678, 24.615], [9.235, 8.064, 20.451], [8.707, 4.565, 20.456], [4.647, 7.229, 16.912], [0.874, -0.475, 19.034], [11.102, 2.687, 24.619], [2.143, 9.787, 20.891], [4.359, 6.354, 20.524], [7.791, 1.208, 18.896], [3.41, 2.685, 24.566], [8.021, 8.889, 10.703], [6.172, 4.429, 22.801], [2.541, 2.564, 20.86], [7.47, 6.37, 20.983], [6.171, 7.931, 22.798], [11.098, 9.686, 24.614], [5.8, 7.651, 20.639], [8.656, 9.685, 24.564], [8.698, 7.934, 22.607], [6.173, 0.932, 22.796], [2.119, 4.773, 18.839], [3.407, 9.682, 24.561], [4.902, 3.719, 19.854], [6.448, 6.296, 16.547], [3.451, 0.937, 22.606], [4.528, 9.182, 20.35], [3.449, 7.936, 22.602], [0.297, 2.465, 14.965], [5.849, 9.681, 24.611], [5.846, 6.179, 24.614], [1.548, 7.658, 15.674], [7.846, 6.479, 18.007], [2.037, 9.687, 23.088], [6.354, 2.786, 19.005], [8.7, 4.433, 22.609], [11.098, 6.184, 24.615], [7.288, 9.269, 20.906], [8.655, 6.188, 24.564], [6.048, 7.562, 18.666], [7.29, 2.681, 23.089], [9.139, 1.402, 20.323], [2.04, 2.688, 23.09], [3.028, 7.592, 18.291], [10.939, 9.168, 17.313], [8.702, 0.937, 22.608], [7.58, 4.464, 18.74], [8.659, 2.685, 24.566], [4.115, 0.871, 17.147], [4.699, 7.93, 24.187], [9.95, 7.934, 24.192], [3.226, 4.537, 20.438], [7.286, 6.181, 23.09], [9.953, 4.434, 24.193], [3.405, 6.186, 24.557], [4.705, 0.931, 24.19], [4.642, 7.822, 11.786], [3.582, 0.748, 20.486], [7.288, 9.682, 23.089], [0.921, 7.936, 22.802], [7.536, 2.783, 20.93], [10.081, 3.204, 20.244], [2.587, 0.672, 18.724], [9.547, 6.119, 19.463], [9.953, 0.936, 24.193], [2.764, 7.797, 20.262], [0.923, 0.94, 22.802], [3.45, 4.431, 22.604], [2.035, 6.185, 23.086], [10.441, 1.225, 18.729], [0.496, 10.025, 14.724], [0.921, 4.435, 22.8], [5.144, 0.994, 19.257], [6.894, 6.202, 9.709], [4.544, 1.178, 15.198], [4.476, 7.886, 15.094], [7.341, 8.103, 13.711], [8.268, 3.019, 12.61], [4.003, 5.422, 12.259], [9.9, -0.504, 20.527], [3.766, 5.608, 16.134], [7.739, 5.994, 14.759], [8.205, 2.499, 14.733], [1.303, 2.917, 18.122], [5.526, 9.779, 14.615], [6.655, 3.979, 14.824], [0.82, 6.52, 17.665], [9.304, 4.506, 14.745], [5.594, 2.467, 17.222], [2.298, 1.31, 14.544], [9.497, 2.445, 10.956], [1.453, 4.906, 14.44], [8.435, 8.374, 18.697], [2.785, 6.529, 14.309], [1.962, 6.143, 21.084], [2.82, 2.433, 16.602], [6.682, 9.838, 18.705], [0.727, 7.993, 19.65], [9.044, 9.532, 13.676], [4.66, 3.616, 15.597], [6.765, 7.408, 11.558], [5.352, 9.684, 16.949]]}, "notes_on_the_results": {"known_limit": "Where our DFT code holds a lanthanide's 4f shell in the core, it uses pslibrary's PAW files with an added f projector. That projector was set by agreement with VASP, so a repeat in VASP isn't wholly independent. "}, "run_times": ["melt and quench of 2 cells with the learned potential PET-MAD, 64 runs (174 atoms): 2,479 to 5,408 s each on 4 vCPUs (AMD EPYC, Intel Xeon).", "r²SCAN relaxation in our DFT code, 127 runs (174 atoms): 151 to 1,354 s each on 16 vCPUs (AMD EPYC, Intel Xeon).", "HSE06 single point in our DFT code, 4 runs (174 atoms): 646 to 1,273 s each on 16 vCPUs (AMD EPYC, Intel Xeon)."]}